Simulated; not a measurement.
{"formula": "CaIn2Sb2", "space_group": "P6_3/mmc", "property": "plasma frequency and Fermi velocity", "method": {"name": "r²SCAN+rVV10", "program": "The DFT code and BoltzTraP2 26.3.1", "known_error": "In our tests on 28 metals, its plasma frequencies missed the measured ones by 13% in the median and were mostly too high, most of all in the magnets Fe and FeSn, at 1.7 and 2.6 times the measured."}, "notes": ["BoltzTraP2 interpolated the bands from 966 irreducible k-points. The sums over the Fermi surface are at 300 K, without spin–orbit coupling. The plasma frequency is Drude's, unscreened. All electrons are taken to have one mean free path λ, which isn't calculated. Correlations that make electrons heavier are left out."], "caution": "Some of these results are doubtful; see the notes after them.", "values": {"plasma_frequency_eV": 0.84, "rms_fermi_velocity_1e5_m_per_s": 5.07, "resistivity_times_mean_free_path_1e-16_ohm_m2": 364, "lowest_plasma_frequency_eV": 0.68, "highest_plasma_frequency_eV": 1.09, "resistivity_times_mean_free_path_along_best_axis_1e-16_ohm_m2": 246, "resistivity_times_mean_free_path_along_worst_axis_1e-16_ohm_m2": 477}, "structure": {"cell": {"a": 4.46, "c": 18.406}, "sites": [["Ca", "2a", 0, 0, 0], ["In", "4f", "1/3", "2/3", 0.1743], ["Sb", "4f", "1/3", "2/3", 0.6054]], "relaxed_in": "r²SCAN+rVV10", "starting_structure": "a calculated one, made by putting other elements into a structure from the Materials Project or the Crystallography Open Database and relaxing it with the learned potential PET-OMat"}, "ground_state": {"method": "r²SCAN+rVV10", "program": "dft", "energy_above_hull_meV_per_atom": 0, "magnetic_order": "none"}, "notes_on_the_results": {"notes": ["The plasma frequency is 0.68 eV in the ab plane and 1.09 along c, with a root mean square of 0.84. On their own k-mesh, these sums have 0.033 states per eV and atom at the Fermi level.", "The resistivity times λ is 477 × 10⁻¹⁶ Ω m² in the ab plane and 246 along c, with a harmonic mean of 364.", "In this method it has few carriers, whose number rests on a slight overlap of the bands, so these figures are only rough."]}, "run_times": {"this_property": ["r²SCAN+rVV10 single point with band energies, 9 runs (10 atoms, 243 k-points): from 11 s (bands at 32 k-points) to 36 s (bands at 966 k-points) on 16 vCPUs (AMD EPYC), summing to 3.0 min.", "BoltzTraP2, band interpolation and Boltzmann transport, 5 runs (10 atoms): from 2 s (2 bands, 32 irreducible k-points) to 9 s (3 bands, 966 irreducible k-points) on 4 vCPUs (AMD EPYC), summing to 18 s.", "Together these used 48 vCPU-minutes."]}}